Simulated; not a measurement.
{"material": "amorphous SiO₂/largely crystalline HfO₂ with an oxide layer of 75% Ta and 25% Y", "family": "dipole layers between amorphous silica and largely crystalline hafnia", "design": {"dopant": "Ta", "codopant": "Y", "share": 25}, "added_cations_1e14_per_cm2": {"Ta": 5.44, "Y": 1.81}, "method": "Learned potentials made this structure. NEP89 quenched the two films, and PET-MAD relaxed them, and then, with every mass set to 25 u, melted the middle of the stack at 5000 K, held it at 3200 K for 4.5 ps, cooled it to 1400 K in 9 ps and then to 100 K, and relaxed it. r²SCAN at 500 eV (PAW, Γ point, dipole correction) then relaxed it for up to 12 steps, towards 0.12 eV/Å. Atoms tagged 0 stayed where the potentials put them, and those tagged 2 moved as one body. The undoped stacks' and crystalline oxides' values were calculated beforehand in the DFT code, with the same PAW files. A threshold shift is the vacuum step of a blank, which is the same stack with a layer of HfO₂, less this stack's.", "check_against_measurements": "This method missed its check: for six elements, differences between mean shifts were 0.32 V off, where 0.25 was allowed and predicting no change gives 0.44. That supports a large change's direction, and not its size. The other quantities are unchecked. Measured with Y alone, in other stacks: −0.14 V for 0.1 nm of its oxide, and −0.22 V for 0.7 nm (Zheng et al., IEEE Transactions on Electron Devices, 2022).", "limits": "There is no silicon channel, gate metal or fixed charge, and the layer was put at the interface by hand. The potentials have no explicit long-range electrostatics. PET-MAD's energies favour large dipoles more than r²SCAN's do, so it probably exaggerates differences between layers. The slab's free faces can set its gap. The melt's height is fixed by an assumed volume for each oxide, which the added thickness mostly repeats.", "note": "This is one small glass. Its step scatters from glass to glass by 0.6 to 1.2 V, depending on the layer, so only the mean of many is a prediction. A state's shares are as the DFT code divides it among the atoms, and another division would give other shares.", "zero_of_the_shifts": "The blank only adds HfO₂ to HfO₂, which should shift nothing, yet its vacuum step lies 0.26 ± 0.05 V from that of the stack with no layer, for an unknown cause. So the zero of these shifts is unsure by about that much, and those from the blank were mostly more negative than the measured ones. This layer's mean shift is negative from the blank and positive from the stack with no layer, so the calculation doesn't show which way it moves a threshold.", "threshold_shift_of_all_cells_V": {"mean": -0.207, "standard_error": 0.069, "cells": 126, "mean_from_the_stack_with_no_layer": 0.056}, "r2SCAN": {"vacuum_step_hafnia_less_silica_eV": -0.996, "slab_gap_eV": 4.131, "highest_filled_state_shares": {"O": 0.95, "Si": 0.01, "Hf": 0.02, "Y": 0.0, "Ta": 0.02}, "lowest_empty_state_shares": {"O": 0.35, "Si": 0.01, "Hf": 0.04, "Y": 0.02, "Ta": 0.58}, "threshold_shift_V": -0.02, "largest_force_left_eV_per_angstrom": 0.097, "dopants": {"Ta": {"effective_coordination_number": 4.65, "oxygen_bond_angstrom": 1.905, "share_of_its_oxygens_on_Si": 0.22, "share_of_its_oxygens_on_Hf": 0.59}, "Y": {"effective_coordination_number": 5.22, "oxygen_bond_angstrom": 2.26, "share_of_its_oxygens_on_Si": 0.78, "share_of_its_oxygens_on_Hf": 0.11}}, "Si_O_Si_bridges": 42, "oxygens_on_one_Si": 12, "O_O_bonds": 0}, "structure_from_the_learned_potentials": {"cell_angstrom": [10.5, 10.5, 30.0], "elements": "O Si O O O Si Si Si Si O O Si O O O O Si O O O O O O Si O Si O O O O O Si O O O O Si O O Si O O Si O Si Si O O O Si Si Si Si O Si Si O Si O O O Si Si O O O O O O O O O O Hf O O O Hf Hf Hf O O O Hf O O O O Hf Hf Hf Hf O Hf Hf O O O O O Hf Hf O O O Hf Hf Hf O O O O O O O Hf O O O O O O O Hf O O Hf Hf Hf O O Hf O O O O Hf O O O O O O Hf O O O Y O Ta O O O O O O O Ta O O O O O Y O Ta Ta O Ta Ta", "tags": "10011101111111000001100011010111011110101011100001010001110100000111000122221112212121111111212211222121222122221112111221121212211122112211221211111111111111111111111111", "positions_angstrom": [[3.733, 8.765, 12.185], [4.524, 10.298, 6.033], [1.972, 4.996, 6.579], [3.123, 0.182, 9.681], [2.057, 4.908, 10.944], [3.641, 1.59, 12.014], [3.104, 3.962, 7.149], [6.988, 7.235, 11.67], [5.072, 9.471, 11.629], [1.111, 9.161, 10.009], [6.689, 6.08, 12.793], [1.721, 0.095, 10.444], [2.255, 0.635, 11.978], [8.876, 2.416, 10.704], [4.598, 0.019, 7.671], [3.506, 0.895, 5.37], [0.924, 6.164, 7.044], [7.426, 4.479, 6.426], [9.435, 8.549, 8.743], [9.946, 4.648, 11.035], [6.291, 8.634, 12.22], [1.912, 10.171, 6.974], [0.801, 6.593, 8.613], [9.848, 1.529, 6.377], [9.857, 0.441, 12.379], [7.402, 5.715, 14.215], [3.828, 8.836, 5.809], [4.923, 0.582, 11.9], [4.62, 3.964, 6.482], [3.174, 4.158, 19.046], [4.676, 4.916, 10.765], [0.235, 7.863, 9.527], [3.237, 8.404, 8.327], [2.759, 1.426, 15.808], [0.386, 6.567, 15.638], [6.444, 6.642, 10.221], [2.784, 8.462, 13.45], [7.57, 10.186, 7.626], [8.008, 4.149, 14.326], [2.565, 8.672, 6.853], [0.577, 1.187, 10.161], [9.697, 3.078, 6.784], [3.282, 2.792, 15.01], [5.233, 9.232, 10.02], [6.117, 5.05, 10.056], [2.15, 1.126, 6.252], [9.974, 0.565, 7.69], [9.91, 5.659, 6.66], [6.497, 2.114, 7.013], [3.337, 4.221, 10.239], [7.138, 0.727, 6.442], [9.612, 1.021, 10.911], [8.919, 4.444, 7.132], [8.658, 4.427, 8.75], [4.135, 9.626, 8.956], [8.711, 3.944, 10.307], [3.644, 2.244, 13.486], [0.679, 5.546, 11.46], [6.092, 4.233, 8.628], [1.284, 8.81, 13.015], [2.488, 2.455, 7.148], [8.942, 10.105, 8.508], [6.124, 3.7, 7.085], [1.508, 7.546, 6.37], [8.492, 1.073, 5.598], [7.267, 4.297, 10.902], [8.673, 0.052, 10.021], [0.358, 7.061, 10.955], [3.309, 4.565, 8.614], [6.03, 0.002, 5.497], [0.724, 1.404, 5.52], [3.457, 2.68, 10.811], [3.54, 2.728, 22.812], [5.29, 3.845, 23.094], [0.043, 5.255, 22.612], [5.283, 5.216, 24.563], [5.288, 6.608, 20.682], [7.105, 0.276, 20.462], [7.012, 5.413, 20.446], [7.042, 1.262, 24.203], [7.04, 0.006, 22.621], [5.647, 1.908, 17.517], [1.788, 10.466, 24.575], [3.642, 0.266, 20.453], [7.037, 7.979, 22.804], [5.405, 1.419, 20.365], [10.491, 9.424, 19.16], [0.06, 6.997, 18.699], [8.789, 8.077, 19.264], [1.752, 8.174, 19.291], [0.029, 5.521, 20.482], [3.493, 5.587, 20.523], [3.528, 5.256, 22.612], [8.947, 2.859, 19.217], [8.793, 3.844, 23.097], [8.786, 5.219, 24.564], [1.831, 1.466, 20.925], [7.092, 3.674, 19.333], [8.795, 10.466, 24.573], [5.29, 10.467, 24.577], [5.287, 9.097, 23.104], [5.034, 3.091, 19.078], [3.537, 0.004, 22.62], [2.893, 5.835, 16.279], [0.042, 2.729, 22.814], [3.533, 6.507, 24.197], [1.79, 3.846, 23.1], [0.047, 0.319, 20.543], [0.041, 0.007, 22.616], [0.036, 7.981, 22.807], [5.294, 2.409, 24.623], [1.782, 7.659, 24.627], [0.23, 4.1, 19.04], [5.024, 7.4, 17.136], [8.845, 1.438, 20.812], [3.541, 1.26, 24.203], [8.532, 6.793, 14.498], [1.652, 8.835, 17.163], [5.249, 9.384, 20.897], [1.792, 2.409, 24.63], [5.288, 7.657, 24.625], [8.921, 4.121, 20.938], [5.239, 10.02, 16.445], [7.035, 6.51, 24.193], [1.752, 4.096, 21.041], [7.032, 5.255, 22.608], [3.307, 10.133, 16.616], [8.788, 9.097, 23.1], [0.042, 1.258, 24.204], [7.67, 1.102, 15.675], [3.003, 9.431, 14.751], [5.28, 7.969, 19.097], [7.044, 2.73, 22.81], [8.783, 7.659, 24.624], [8.512, 7.614, 11.557], [8.835, 6.593, 20.68], [1.786, 9.097, 23.1], [3.535, 7.98, 22.813], [3.412, 7.033, 19.081], [5.129, 4.124, 20.921], [1.786, 5.217, 24.574], [8.791, 2.41, 24.63], [8.626, 9.346, 20.902], [0.036, 6.511, 24.197], [6.703, 9.555, 18.747], [4.365, 3.701, 15.727], [3.561, 9.586, 18.744], [0.862, 0.417, 13.913], [0.644, 5.766, 13.072], [6.7, 0.48, 17.203], [0.274, 1.664, 18.969], [10.264, 9.325, 15.08], [6.208, 5.705, 15.302], [1.996, 3.806, 14.683], [8.776, 8.45, 17.237], [3.283, 1.73, 18.919], [1.909, 9.419, 20.908], [4.822, 5.636, 16.54], [7.902, 1.118, 18.611], [7.082, 6.942, 19.015], [8.907, 3.278, 17.111], [1.678, 6.674, 20.77], [10.24, 2.099, 14.795], [9.827, 7.812, 13.142], [2.969, 6.889, 13.846], [1.817, 5.688, 14.77], [1.755, 2.833, 19.542], [5.378, 4.886, 18.105], [8.662, 2.724, 15.411], [10.446, 8.202, 16.519]]}, "structure_after_r2SCAN": {"cell_angstrom": [10.5, 10.5, 30.0], "elements": "O Si O O O Si Si Si Si O O Si O O O O Si O O O O O O Si O Si O O O O O Si O O O O Si O O Si O O Si O Si Si O O O Si Si Si Si O Si Si O Si O O O Si Si O O O O O O O O O O Hf O O O Hf Hf Hf O O O Hf O O O O Hf Hf Hf Hf O Hf Hf O O O O O Hf Hf O O O Hf Hf Hf O O O O O O O Hf O O O O O O O Hf O O Hf Hf Hf O O Hf O O O O Hf O O O O O O Hf O O O Y O Ta O O O O O O O Ta O O O O O Y O Ta Ta O Ta Ta", "tags": "10011101111111000001100011010111011110101011100001010001110100000111000122221112212121111111212211222121222122221112111221121212211122112211221211111111111111111111111111", "positions_angstrom": [[3.851, 8.813, 12.187], [4.524, 10.298, 6.033], [1.972, 4.996, 6.579], [3.125, 0.185, 9.675], [2.052, 4.951, 10.956], [3.66, 1.68, 11.975], [3.104, 3.962, 7.149], [7.029, 7.359, 11.51], [5.142, 9.573, 11.602], [1.085, 9.226, 9.95], [6.746, 6.271, 12.688], [1.723, 0.132, 10.439], [2.28, 0.722, 11.95], [8.918, 2.477, 10.821], [4.598, 0.019, 7.671], [3.506, 0.895, 5.37], [0.924, 6.164, 7.044], [7.426, 4.479, 6.426], [9.435, 8.549, 8.743], [9.94, 4.75, 11.014], [6.432, 8.794, 12.122], [1.912, 10.171, 6.974], [0.801, 6.593, 8.613], [9.848, 1.529, 6.377], [9.856, 0.318, 12.331], [7.47, 6.039, 14.128], [3.828, 8.836, 5.809], [4.949, 0.678, 11.87], [4.62, 3.964, 6.482], [3.058, 4.561, 18.906], [4.676, 4.968, 10.757], [0.245, 7.885, 9.508], [3.237, 8.404, 8.327], [2.781, 1.642, 15.726], [0.285, 6.596, 15.694], [6.416, 6.691, 10.122], [2.789, 8.581, 13.375], [7.57, 10.186, 7.626], [8.11, 4.499, 14.215], [2.565, 8.672, 6.853], [0.575, 1.232, 10.175], [9.697, 3.078, 6.784], [3.3, 3.012, 14.919], [5.261, 9.281, 9.998], [6.112, 5.088, 10.032], [2.15, 1.126, 6.252], [9.974, 0.565, 7.69], [9.91, 5.659, 6.66], [6.497, 2.114, 7.013], [3.332, 4.276, 10.237], [7.138, 0.727, 6.442], [9.611, 1.042, 10.914], [8.919, 4.444, 7.132], [8.658, 4.427, 8.75], [4.135, 9.626, 8.956], [8.718, 3.988, 10.328], [3.65, 2.402, 13.414], [0.681, 5.624, 11.475], [6.092, 4.233, 8.628], [1.335, 8.943, 12.835], [2.488, 2.455, 7.148], [8.942, 10.105, 8.508], [6.124, 3.7, 7.085], [1.508, 7.546, 6.37], [8.492, 1.073, 5.598], [7.263, 4.348, 10.893], [8.653, 0.13, 9.989], [0.426, 7.138, 10.946], [3.309, 4.565, 8.614], [6.03, 0.002, 5.497], [0.724, 1.404, 5.52], [3.464, 2.724, 10.746], [3.401, 3.179, 22.642], [5.151, 4.296, 22.923], [-0.095, 5.706, 22.441], [5.145, 5.667, 24.392], [5.171, 7.021, 20.513], [6.988, 0.708, 20.302], [6.885, 5.822, 20.262], [6.904, 1.713, 24.032], [6.902, 0.456, 22.451], [5.519, 2.23, 17.396], [1.65, 10.916, 24.404], [3.517, 0.68, 20.299], [6.899, 8.43, 22.634], [5.287, 1.839, 20.223], [10.358, 9.816, 19.018], [-0.092, 7.399, 18.486], [8.616, 8.521, 19.074], [1.612, 8.582, 19.132], [-0.127, 5.951, 20.314], [3.36, 6.006, 20.357], [3.39, 5.707, 22.441], [8.829, 3.267, 19.039], [8.655, 4.294, 22.926], [8.648, 5.669, 24.393], [1.685, 1.908, 20.799], [6.977, 4.067, 19.137], [8.657, 10.917, 24.403], [5.152, 10.917, 24.406], [5.149, 9.547, 22.933], [4.913, 3.483, 18.92], [3.398, 0.455, 22.449], [2.844, 6.006, 16.238], [-0.096, 3.18, 22.644], [3.395, 6.958, 24.027], [1.652, 4.297, 22.93], [-0.097, 0.736, 20.375], [-0.097, 0.457, 22.445], [-0.102, 8.431, 22.636], [5.155, 2.86, 24.452], [1.644, 8.11, 24.456], [0.098, 4.513, 18.89], [4.827, 7.775, 16.942], [8.711, 1.887, 20.65], [3.403, 1.71, 24.032], [8.579, 7.174, 14.333], [1.538, 9.071, 17.004], [5.106, 9.801, 20.719], [1.654, 2.859, 24.46], [5.15, 8.107, 24.454], [8.771, 4.57, 20.76], [5.225, 10.321, 16.263], [6.897, 6.96, 24.022], [1.616, 4.54, 20.876], [6.894, 5.706, 22.437], [3.303, 10.327, 16.477], [8.65, 9.548, 22.929], [-0.096, 1.708, 24.033], [7.543, 1.5, 15.487], [2.95, 9.649, 14.609], [5.156, 8.358, 18.936], [6.906, 3.181, 22.639], [8.645, 8.11, 24.453], [8.549, 7.702, 11.283], [8.696, 7.048, 20.492], [1.648, 9.548, 22.93], [3.397, 8.43, 22.642], [3.289, 7.46, 18.953], [5.021, 4.55, 20.742], [1.648, 5.668, 24.403], [8.653, 2.86, 24.459], [8.498, 9.79, 20.733], [-0.102, 6.962, 24.026], [6.626, 9.93, 18.602], [4.394, 3.983, 15.547], [3.453, 9.986, 18.57], [0.924, 0.551, 13.896], [0.627, 5.891, 13.066], [6.623, 0.854, 17.036], [0.159, 2.062, 18.818], [10.32, 9.438, 14.924], [6.291, 6.06, 15.235], [1.963, 3.955, 14.641], [8.683, 8.818, 17.038], [3.162, 2.141, 18.811], [1.789, 9.865, 20.726], [4.778, 5.987, 16.359], [7.821, 1.492, 18.443], [6.944, 7.321, 18.81], [8.925, 3.563, 16.932], [1.518, 7.102, 20.59], [10.218, 2.254, 14.609], [9.771, 8.248, 12.892], [2.927, 7.043, 13.874], [1.72, 5.829, 14.754], [1.629, 3.245, 19.41], [5.26, 5.295, 17.959], [8.688, 3.006, 15.234], [10.343, 8.321, 16.406]]}, "run_times": ["melt and quench of 2 cells with the learned potential PET-MAD, 64 runs (170 atoms): 2,291 to 6,774 s each on 4 vCPUs (AMD EPYC, Intel Xeon).", "r²SCAN relaxation, 128 runs (170 atoms): 118 to 1,296 s each on 16 vCPUs (AMD EPYC, Intel Xeon).", "HSE06 single point, 4 runs (170 atoms): 442 to 1,157 s each on 16 vCPUs (AMD EPYC)."]}